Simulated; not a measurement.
{"film": "amorphous InGaZnO₄ of low density (5.24 g/cm³)", "defect": "one H in an oxygen vacancy", "method": "Plane-wave PAW DFT in VASP 6.6.1, with the potentials In_d, Ga_d_GW, Zn, O and H, at 450 eV, in a periodic amorphous cell of about 72 metal atoms, made self-consistent at the one k-point (¼, ¼, ¼). Each run begins with a rough one in PBEsol, which in a charged cell gives a BRMIX warning, as it starts from neutral atoms. Every run is a single point at a structure that r²SCAN relaxed in our DFT code, in a cell that a learned potential had quenched. A defect's structure is a minimum from a search about one site. It needn't be the lowest there, nor its charge the stable one. The cell has one defect for about 100 O, and a uniform background cancels any charge. Its O are matched to the perfect film's by the least movement, which also names any vacant site, and a distance from the defect is from the nearest of that site and its H. r²SCAN and LAK are meta-GGAs, and HSE06 is a screened hybrid. A shift is a core electron's binding energy, as XPS sees it, less its element's mean in the perfect cell. An initial-state shift has no hole, and is that of the depth of r²SCAN's 1s level, for the metals too. A shift with the hole comes from the cost in total energy of taking an electron from one atom's O 1s, In 3d, Ga 2p or Zn 2p shell and out of the cell, while the valence electrons relax, without spin, and the atoms and the other core electrons are held. That cost less the 1s level's depth is set against its mean over eight O, or two atoms of that metal, drawn at random from the perfect cell, and the difference is added to the initial-state shift. A defect's cell is aligned with the perfect one on the levels of the half of the atoms that lie furthest from the defect. The atoms described are any hydroxyl's O, the nearest metal to any H on metal and, where electrons are trapped, the nearby metal or pair of metals whose spheres gain most s electrons in r²SCAN. Beside an H, those must also match the metals that hold the electrons in our DFT code. If that leaves no O or no metal, the most changed one is added, which is that within 4 Å whose 1s level the defect moves most, up or down. In, Ga and Zn count as bonded to O within 2.65, 2.35 and 2.5 Å, and to H within 2.45, 2.2 and 2.25, and H to O within 1.3.", "film's_making": "The film is modelled by 8 cubic, periodic and stoichiometric cells of 168 atoms, with no surface and no hydrogen of their own. A learned potential cooled each from a melt, at 10 K/ps from 1,900 to 700 K, in a swollen box that it then released, which left it less dense, with wider voids. r²SCAN relaxed the cells to zero pressure, though a cube keeps a shear stress of about 1 GPa, and aged them: it put a vacancy (neutral, and +2) or a proton at each O, or a hydride beside each metal atom, relaxed, undid that and relaxed again, and kept any form that was over 0.04 eV lower with no O–O or metal–metal bond. A wider search can still find lower ones. A sputtered or ALD film isn't made so, and its structure may differ.", "known_errors": "An initial-state shift can have the wrong sign beside a defect: in our first 450 or so defects, r²SCAN's hole added 0.4 to 1.0 eV at a hydroxyl, and took 0.3 to 1.0 eV from a metal with trapped electrons, 0.2 ± 0.1 from a hydride's metal and 0.1 ± 0.2 from an O beside a vacancy. Beside a charged defect that was alone, with no free carriers, the shifts would be roughly 0.2 eV higher for each positive charge and lower for each negative one, which can be 100% of them, and that isn't added. The few drawn atoms leave the zero of the shifts with a hole unsure by about 0.04 eV, or 8% of a shift of 0.5 eV. In five defects' cells, a cutoff of 600 eV or four k-points moved r²SCAN's shifts by at most 0.01 eV, or 2% of their mean size. Between gases, such shifts were within about 5% of those of PySCF with all electrons, though each metal had only two or three gases. No larger cell was tried, and no second code has repeated a film.", "lab_check": "Against hydroxyls' measured O 1s shifts in eight crystalline hydroxides and oxyhydroxides, r²SCAN's were 14% (0.16 eV) off on average, mostly too small, which passes our bar of 25%. LAK's and HSE06's were 12% off. In amorphous InGaZnO₄, ZnGa₂O₄ and ZnAl₂O₄, seven separations of O 1s from a metal's line, less the same in that metal's own oxide, were 92% (0.23 eV) off in r²SCAN, which misses that bar, though the sources themselves scatter by 0.1 to 0.3 eV. The shifts of metal–metal bonds in GaSe and InSe had the right sign and were 33% too small, but are too few for a test. No shift at a vacancy or a hydride was checked.", "series": "XPS shifts: single H atoms in oxygen vacancies in amorphous InGaZnO₄ of low density (5.24 g/cm³)", "cell": {"name": "cell 5, site 109", "atoms_with_no_defect": "In24 Ga24 Zn24 O96", "side_Å": 13.19, "film's_density_g/cm³": 5.24}, "charge": "+1", "hydrogen_is": "H on metal", "metals_about_the_vacant_site_in_the_perfect_film": "Ga2Zn", "atoms_within_4_Å_of_the_defect_or_described_below,_by_their_numbers_in_this_cell,_xyz_in_Å": "the vacant site: -0.28 -0.16 -0.15; H 167: 0.00 0.00 0.00; Ga 27: 0.34 1.47 -0.64; Ga 33: 1.36 -1.18 0.03; Zn 67: -1.86 -1.82 -1.41; O 140: 1.64 -1.13 -1.78; O 87: 0.63 -2.62 0.84; O 101: 2.52 -0.43 1.26; O 132: -0.61 2.84 0.11; O 77: 0.28 1.59 -2.45; O 116: 1.99 2.15 -0.24; Zn 54: 0.27 -0.26 -3.11; O 147: -2.53 1.12 1.52; Zn 62: -0.98 2.22 1.91; O 113: -3.26 -1.06 -0.38; Ga 26: -3.46 0.76 0.01; O 118: -1.58 -0.73 -3.17; O 146: -0.55 -3.09 -1.81; O 93: -2.82 1.70 -1.43; O 80: 0.77 1.95 2.71; Ga 43: 2.22 0.79 2.67", "atoms": [{"line": "O 1s of atom 87", "is": "the most changed O within 4 Å", "neighbours_(and_how_many_O_each_metal_has)": "Ga at 1.80 Å (3 O), Zn at 1.90 Å (4 O), In at 2.12 Å (5 O)", "from_the_defect_Å": 2.81, "in_the_perfect_film": "Ga at 1.81 Å (4 O), Zn at 1.88 Å (4 O), In at 2.09 Å (5 O)", "moved_from_there_Å": 0.14, "initial-state_shift_in_r²SCAN_eV": 0.0, "of_which_the_change_from_the_perfect_film_eV": 0.42, "shift_with_the_hole_eV": {"r²SCAN": 0.16, "LAK": 0.17, "HSE06": 0.2}}, {"line": "Ga 2p of atom 27", "is": "the nearest metal to an H on metal", "neighbours": "O at 1.81, 1.83 and 1.83 Å; H at 1.64 Å; nearest metal Zn at 2.68 Å", "from_the_defect_Å": 1.64, "in_the_perfect_film": "O at 1.81, 1.83, 1.84 and 1.85 Å; nearest metal Zn at 2.68 Å", "moved_from_there_Å": 0.15, "initial-state_shift_in_r²SCAN_eV": 0.4, "of_which_the_change_from_the_perfect_film_eV": 0.73, "shift_with_the_hole_eV": {"r²SCAN": 0.23, "LAK": 0.23, "HSE06": 0.21}}], "other_atoms_within_4_Å": {"columns": "the atom (and its neighbours), its distance from the defect in Å, its initial-state shift in r²SCAN, and the change in that from the perfect film, in eV", "rows": ["Ga 33 (3 O and 1 H, was 4 O) 1.80 0.78 0.86", "Zn 67 (4 O) 2.62 0.27 0.54", "O 140 (Ga2Zn) 2.67 0.24 0.35", "O 101 (InGa2) 2.85 0.48 0.16", "O 132 (GaZn3) 2.90 0.04 0.18", "O 77 (Ga2Zn) 2.93 0.06 0.20", "O 116 (GaZn2) 2.94 -0.19 0.14", "Zn 54 (4 O) 3.02 -0.15 0.12", "O 147 (InGaZn) 3.08 -0.68 0.06", "Zn 62 (4 O) 3.08 -0.18 0.03", "O 113 (InGaZn) 3.12 -0.32 0.04", "Ga 26 (4 O) 3.31 -0.81 -0.01", "O 118 (InZn3) 3.34 -0.23 0.07", "O 146 (In2Zn) 3.38 -0.92 0.09", "O 93 (GaZn2) 3.39 -0.59 -0.03", "O 80 (InGaZn) 3.42 -0.05 0.04", "Ga 43 (4 O) 3.56 0.41 0.02"]}, "initial-state_shifts_in_r²SCAN_of_the_cell's_95_O": {"mean_change_from_the_perfect_film_of_the_12_within_4_Å_eV": 0.14, "greatest_eV": {"here": 0.99, "at_the_same_sites_in_the_perfect_film": 1.01}, "number_over_+0.8_eV": {"here": 1, "at_the_same_sites_in_the_perfect_film": 1}}, "rough_addition_to_the_shifts_beside_the_defect_if_it_were_alone,_with_no_background_or_free_carriers,_as_a_point_charge_in_the_film's_calculated_static_permittivity_eV": 0.25, "mean_seconds_for_one_hole_on_16_vCPUs,_with_the_last_two_starting_from_r²SCAN's_orbitals": {"the start in PBEsol": 220, "r²SCAN": 365, "LAK": 409, "HSE06": 2265}, "run_times": ["r²SCAN ground state, with core levels and field gradients, in VASP, 2 runs (168 atoms): 704 to 764 s each on 16 vCPUs (AMD EPYC, Intel Xeon).", "single points with a core hole in r²SCAN, then LAK, then HSE06, in VASP, 2 runs (168 atoms): 3,245 to 3,274 s each on 16 vCPUs (AMD EPYC).", "LAK ground state, with core levels and field gradients, in VASP (168 atoms): 995 s on 16 vCPUs (AMD EPYC).", "HSE06 ground state, with core levels and field gradients, in VASP (168 atoms): 2,451 s on 16 vCPUs (AMD EPYC)."]}